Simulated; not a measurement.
{"series": "The ions of TiClₙ(OtBu), in the gas", "what_changes": "the number of Cl ligands, n", "about": "These values are gathered from the members' own records, and the series may have further members that aren't given here. A pair of members is compared in the methods that have both. The methods disagree on it if two put it in opposite orders, each by more than any stated margin, and it's otherwise too close to tell if one is within that margin. Signs are counted likewise. A percentage is null where the mean size is within the margin. Agreement between methods doesn't show that they're right.", "quantities": [{"quantity": "the vertical ionisation energy, in eV", "methods_and_checks": ["Single points in PySCF, in a triple-zeta basis with diffuse functions (quadruple zeta for CCSD(T)), on ωB97X-D3(BJ) structures, with a shared spin–orbit shift and, unless the value is vertical, zero-point energy. A member may never have been made. The check that follows covers only the members that are marked as within it. On 24 measured vertical ionisation energies of transition metals' compounds (d⁰ and d¹⁰ halides and oxides, metallocenes and two carbonyls), ωB97M-V is off by a mean of 0.22 eV (2.3%), which passes the limit of 5% that was set beforehand, as do its trends."], "members": [{"member": "Ti(OtBu)", "note": "The methods disagree on the spin of Ti(OtBu): the quartet is lower in PBE0-D3(BJ) and r²SCAN-D4, by up to 0.25 eV. The relaxed Ti(OtBu) is taken as the doublet in every method. In the reference determinant of CCSD(T), Ti(OtBu) is a mixture of spins (⟨S²⟩ is 1.27, against 0.75 for a pure doublet), which makes CCSD(T) and B2GP-PLYP-D3(BJ) less sure.", "ωB97M-V": 6.0, "PBE0-D3(BJ)": 5.78, "r²SCAN-D4": 5.63, "B2GP-PLYP-D3(BJ)": 5.85, "CCSD(T)": 6.06}, {"member": "TiCl2(OtBu)", "ωB97M-V": 8.4, "PBE0-D3(BJ)": 8.18, "r²SCAN-D4": 7.83, "B2GP-PLYP-D3(BJ)": 7.91}, {"member": "TiCl3(OtBu)", "ωB97M-V": 10.93, "PBE0-D3(BJ)": 10.47, "r²SCAN-D4": 10.12, "B2GP-PLYP-D3(BJ)": 10.96}], "agreement": {"margin": 0.05, "all methods": {"on_each_member's_sign": {"agree": 3, "disagree": 0}, "on_each_pair's_order": {"agree": 3, "disagree": 0}}, "PBE0-D3(BJ) against ωB97M-V": {"on_each_member's_sign": {"agree": 3, "disagree": 0}, "on_each_pair's_order": {"agree": 3, "disagree": 0}, "mean_difference": -0.3, "mean_absolute_difference_as_percent_of_the_mean_size": 3.6, "mean_absolute_difference_in_changes_between_members_as_percent_of_their_mean_size": 4.9}, "r²SCAN-D4 against ωB97M-V": {"on_each_member's_sign": {"agree": 3, "disagree": 0}, "on_each_pair's_order": {"agree": 3, "disagree": 0}, "mean_difference": -0.583, "mean_absolute_difference_as_percent_of_the_mean_size": 6.9, "mean_absolute_difference_in_changes_between_members_as_percent_of_their_mean_size": 8.9}, "B2GP-PLYP-D3(BJ) against ωB97M-V": {"on_each_member's_sign": {"agree": 3, "disagree": 0}, "on_each_pair's_order": {"agree": 3, "disagree": 0}, "mean_difference": -0.203, "mean_absolute_difference_as_percent_of_the_mean_size": 2.6, "mean_absolute_difference_in_changes_between_members_as_percent_of_their_mean_size": 10.5}}}, {"quantity": "the adiabatic ionisation energy, in eV", "methods_and_checks": ["Single points in PySCF, in a triple-zeta basis with diffuse functions (quadruple zeta for CCSD(T)), on ωB97X-D3(BJ) structures, with a shared spin–orbit shift and, unless the value is vertical, zero-point energy. A member may never have been made. Each ion has the lowest form that any start reached. Other isomers weren't searched for, and may lie lower. The check that follows covers only the members that are marked as within it. On 23 measured adiabatic ionisation energies of transition metals' compounds (small oxides, carbonyls, Cp compounds and three monofluorides), ωB97M-V is off by a mean of 0.22 eV (2.9%), which passes the limit of 5% that was set beforehand, as do its trends."], "members": [{"member": "Ti(OtBu)", "note": "The methods disagree on the spin of Ti(OtBu): the quartet is lower in PBE0-D3(BJ) and r²SCAN-D4, by up to 0.25 eV. The relaxed Ti(OtBu) is taken as the doublet in every method. In the reference determinant of CCSD(T), Ti(OtBu) is a mixture of spins (⟨S²⟩ is 1.27, against 0.75 for a pure doublet), which makes CCSD(T) and B2GP-PLYP-D3(BJ) less sure.", "ωB97M-V": 5.95, "PBE0-D3(BJ)": 5.72, "r²SCAN-D4": 5.56, "B2GP-PLYP-D3(BJ)": 5.77, "CCSD(T)": 5.98}, {"member": "TiCl2(OtBu)", "ωB97M-V": 8.06, "PBE0-D3(BJ)": 7.86, "r²SCAN-D4": 7.56, "B2GP-PLYP-D3(BJ)": 7.64}, {"member": "TiCl3(OtBu)", "note": "In ωB97M-V the form found of TiCl3(OtBu)⁺ lies 0.17 eV above TiCl3 and OtBu⁺ (rearranged), so it's at best metastable, and a loose complex of those would be lower.", "ωB97M-V": 10.03, "PBE0-D3(BJ)": 9.85, "r²SCAN-D4": 9.69, "B2GP-PLYP-D3(BJ)": 10.04}], "agreement": {"margin": 0.05, "all methods": {"on_each_member's_sign": {"agree": 3, "disagree": 0}, "on_each_pair's_order": {"agree": 3, "disagree": 0}}, "PBE0-D3(BJ) against ωB97M-V": {"on_each_member's_sign": {"agree": 3, "disagree": 0}, "on_each_pair's_order": {"agree": 3, "disagree": 0}, "mean_difference": -0.203, "mean_absolute_difference_as_percent_of_the_mean_size": 2.5, "mean_absolute_difference_in_changes_between_members_as_percent_of_their_mean_size": 1.2}, "r²SCAN-D4 against ωB97M-V": {"on_each_member's_sign": {"agree": 3, "disagree": 0}, "on_each_pair's_order": {"agree": 3, "disagree": 0}, "mean_difference": -0.41, "mean_absolute_difference_as_percent_of_the_mean_size": 5.1, "mean_absolute_difference_in_changes_between_members_as_percent_of_their_mean_size": 3.9}, "B2GP-PLYP-D3(BJ) against ωB97M-V": {"on_each_member's_sign": {"agree": 3, "disagree": 0}, "on_each_pair's_order": {"agree": 3, "disagree": 0}, "mean_difference": -0.197, "mean_absolute_difference_as_percent_of_the_mean_size": 2.5, "mean_absolute_difference_in_changes_between_members_as_percent_of_their_mean_size": 10.5}}}, {"quantity": "the adiabatic electron affinity, in eV", "methods_and_checks": ["Single points in PySCF, in a triple-zeta basis with diffuse functions (quadruple zeta for CCSD(T)), on ωB97X-D3(BJ) structures, with a shared spin–orbit shift and, unless the value is vertical, zero-point energy. A member may never have been made. Each ion has the lowest form that any start reached. Other isomers weren't searched for, and may lie lower. The check that follows covers only the members that are marked as within it. On 36 measured adiabatic electron affinities of transition metals' compounds (mostly oxides and carbonyls, with only two halides), ωB97M-V is off by a mean of 0.20 eV (9.8%), which passes the limit of 12% that was set beforehand, as do its trends."], "members": [{"member": "Ti(OtBu)", "note": "The methods disagree on the spin of Ti(OtBu): the quartet is lower in PBE0-D3(BJ) and r²SCAN-D4, by up to 0.25 eV. The relaxed Ti(OtBu) is taken as the doublet in every method. In r²SCAN-D4 the adiabatic affinity is above the vertical detachment energy, by up to 0.18 eV in electronic energy, which a method's own lowest structures and states couldn't give. These are single points on ωB97X-D3(BJ)'s, so at least one of the two values is poor there. Its own record has more doubts.", "ωB97M-V": 0.73, "PBE0-D3(BJ)": 0.81, "r²SCAN-D4": 0.85, "B2GP-PLYP-D3(BJ)": 0.73, "CCSD(T)": 0.75}, {"member": "TiCl2(OtBu)", "ωB97M-V": 1.38, "PBE0-D3(BJ)": 1.27, "r²SCAN-D4": 1.12, "B2GP-PLYP-D3(BJ)": 1.19}, {"member": "TiCl3(OtBu)", "ωB97M-V": 2.38, "PBE0-D3(BJ)": 2.1, "r²SCAN-D4": 1.74, "B2GP-PLYP-D3(BJ)": 1.92}], "agreement": {"margin": 0.05, "all methods": {"on_each_member's_sign": {"agree": 3, "disagree": 0}, "on_each_pair's_order": {"agree": 3, "disagree": 0}}, "PBE0-D3(BJ) against ωB97M-V": {"on_each_member's_sign": {"agree": 3, "disagree": 0}, "on_each_pair's_order": {"agree": 3, "disagree": 0}, "mean_difference": -0.103, "mean_absolute_difference_as_percent_of_the_mean_size": 10.5, "mean_absolute_difference_in_changes_between_members_as_percent_of_their_mean_size": 21.8}, "r²SCAN-D4 against ωB97M-V": {"on_each_member's_sign": {"agree": 3, "disagree": 0}, "on_each_pair's_order": {"agree": 3, "disagree": 0}, "mean_difference": -0.26, "mean_absolute_difference_as_percent_of_the_mean_size": 22.7, "mean_absolute_difference_in_changes_between_members_as_percent_of_their_mean_size": 46.1}, "B2GP-PLYP-D3(BJ) against ωB97M-V": {"on_each_member's_sign": {"agree": 3, "disagree": 0}, "on_each_pair's_order": {"agree": 3, "disagree": 0}, "mean_difference": -0.217, "mean_absolute_difference_as_percent_of_the_mean_size": 14.5, "mean_absolute_difference_in_changes_between_members_as_percent_of_their_mean_size": 27.9}}}, {"quantity": "the peak of the total cross section for ionisation by electrons, in Å²", "methods_and_checks": ["The binary-encounter-Bethe (BEB) model, on PySCF's Hartree–Fock orbitals with its threshold moved to DFT's ionisation energy, or on G₀W₀'s levels from ωB97X-D3(BJ). Both have core potentials beyond Ne. On 1 measured peak cross section of a transition metal's compound, BEB on Hartree–Fock's levels is off by 0.30 Å² (2.0%), but that is too few to judge."], "members": [{"member": "Ti(OtBu)", "note": "The methods disagree on the spin of Ti(OtBu): the quartet is lower in PBE0-D3(BJ) and r²SCAN-D4, by up to 0.25 eV. The relaxed Ti(OtBu) is taken as the doublet in every method. In the reference determinant of CCSD(T), Ti(OtBu) is a mixture of spins (⟨S²⟩ is 1.27, against 0.75 for a pure doublet), which makes CCSD(T) and B2GP-PLYP-D3(BJ) less sure.", "BEB on Hartree–Fock's levels": 16.1, "BEB on G₀W₀'s levels": 18.6}, {"member": "TiCl2(OtBu)", "BEB on Hartree–Fock's levels": 20.5, "BEB on G₀W₀'s levels": 23.3}, {"member": "TiCl3(OtBu)", "BEB on Hartree–Fock's levels": 23.0, "BEB on G₀W₀'s levels": 26.2}], "agreement": {"BEB on G₀W₀'s levels against BEB on Hartree–Fock's levels": {"on_each_member's_sign": {"agree": 3, "disagree": 0}, "on_each_pair's_order": {"agree": 3, "disagree": 0}, "mean_difference": 2.83, "mean_absolute_difference_as_percent_of_the_mean_size": 14.3, "mean_absolute_difference_in_changes_between_members_as_percent_of_their_mean_size": 10.1}}}, {"quantity": "the mean static electronic polarisability, in Å³", "methods_and_checks": ["ωB97M-V without its VV10 term, in PySCF, with all electrons in x2c-TZVPPall and diffuse functions. The polarisability is the electronic part alone, from the dipole in small static fields. The check that follows covers only the members that are marked as within it. On 16 measured polarisabilities (of hydrides, halides, three metallocenes and OsO4), ωB97M-V is off by a mean of 0.31 Å³ (3.6%), which passes the limit of 6% that was set beforehand, as do its trends."], "members": [{"member": "Ti(OtBu)", "note": "The methods disagree on the spin of Ti(OtBu): the quartet is lower in PBE0-D3(BJ) and r²SCAN-D4, by up to 0.25 eV. The relaxed Ti(OtBu) is taken as the doublet in every method. In the reference determinant of CCSD(T), Ti(OtBu) is a mixture of spins (⟨S²⟩ is 1.27, against 0.75 for a pure doublet), which makes CCSD(T) and B2GP-PLYP-D3(BJ) less sure.", "ωB97M-V": 22.1}, {"member": "TiCl2(OtBu)", "ωB97M-V": 17.7}, {"member": "TiCl3(OtBu)", "ωB97M-V": 20.0}]}]}